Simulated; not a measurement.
{"formula": "B2O3", "space_group": "P3_121", "property": "relaxed structure and formation energy", "method": {"name": "r²SCAN", "program": "dft", "known_error": "On oxides and halides in our tests, it missed measured formation enthalpies by 0.07 eV per atom and volumes by 1% on average. Its competing phases and elements may have used any of our builds. Put on one zero, their energies agreed within 0.13 meV per atom in nine of ten, but about one magnetic run in fifty ended in another state."}, "notes": ["A learned potential took the relaxation's first steps, and DFT finished it. No distortion of lower symmetry was looked for, except any that an order of spins or orbitals brings, so the crystal may be unstable against one.", "A label such as O1 counts that element's sites, in the structure's order.", "The formation energy is relative to α-rhombohedral B and O₂ molecules.", "The gap in r²SCAN is typically 20 to 30% too narrow, by our tests."], "values": {"formation_energy_eV_per_atom": -2.544, "energy_above_hull_meV_per_atom": 0, "cohesive_energy_eV_per_atom": 6.72, "band_gap_eV": 7.35, "gap_is_direct": false, "least_direct_gap_eV": 7.58, "density_g_per_cm3": 2.52, "volume_Å3_per_atom": 9.16, "magnetic_order": "none", "dimensions_of_bonding": 3, "is_polar": false, "nearest_neighbours_Å": {"B–O": 1.36}, "neighbours": {"B": "3 O (1 at 1.36 and 2 at 1.37 Å)", "O1": "2 B at 1.36 Å (134° apart)", "O2": "2 B at 1.37 Å (132° apart)"}, "lowest_mixture_of_other_formulas": [{"formula": "BO3", "space_group": "C2", "share_of_atoms": 0.753, "formation_energy_eV_per_atom": -1.426, "structure_is_from": "the Materials Project"}, {"formula": "B6O", "space_group": "R-3m", "share_of_atoms": 0.247, "formation_energy_eV_per_atom": -0.753, "structure_is_from": "the Materials Project"}], "energy_above_that_mixture_meV_per_atom": -1284}, "measured": ["Measured at an unlisted temperature: a = 4.336 Å and c = 8.340 Å (Monatshefte für Chemie 132, 1515, 2001; COD 1510796). The relaxed volume is 1.2% larger. In the measured cell, the relaxed fractional coordinates put every atom within 0.02 Å of its measured place.", "The measured enthalpy of formation is −2.64 eV per atom, at room temperature, taken here to be of the form with space group P3_121 (quoted by Friedrich et al., arXiv:1811.08952, 2018).", "The measured melting point is 723 K (assessed by Kracek, U.S. Geological Survey Bulletin 1144-D, 1963).", "The measured heat capacity is 12.56 J/(K·mol of atoms), at 298.15 K (quoted by the CRC Handbook of Chemistry and Physics, 2000).", "The measured standard entropy is 10.8 J/(K·mol of atoms), at 298.15 K (quoted by the CRC Handbook of Chemistry and Physics, 2000).", "A measured enthalpy of formation is usually for about 298 K, and from the elements in their standard states. It includes zero-point motion and the heat that the compound and its elements take up from 0 K, which a calculated formation energy leaves out.", "Measured: band gap 9.0 eV (α, hexagonal).", "Measured: cohesive energy 6.4718 eV per atom (hexagonal, 0 K).", "Measured: density 2.56 g/cm³ (B2O3-I (hexagonal)).", "Measured: formation enthalpy -1273.5 kJ/mol (hexagonal, 298 K).", "Measured: formation enthalpy -1272.8 kJ/mol (α (hexagonal), single crystal).", "Measured: volume 9.05 Å³/atom (diffraction)."], "structure": {"cell": {"a": 4.346, "c": 8.398}, "sites": [["B", "6c", 0.1682, 0.3977, 0.8914], ["O", "3a", 0.8398, 0, "1/3"], ["O", "6c", 0.1431, 0.5454, 0.462]], "relaxed_in": "r²SCAN", "before_relaxation": {"source": "a measured one from the Crystallography Open Database", "space_group": "P3_121", "cell": {"a": 4.336, "c": 8.34}, "sites": [["B", "6c", 0.1655, 0.3954, 0.8911], ["O", "3a", 0.8393, 0, "1/3"], ["O", "6c", 0.1477, 0.5468, 0.4615]]}}, "notes_on_the_results": {"notes": ["The hull is built from a list of measured and predicted phases of these elements, in the same method. Most of those were relaxed by a learned potential and then loosely by DFT, which in a few left the potential's cell as it was. Where a further search of such a phase's structure and magnetic order ended lower and lowers the hull, that result counts.", "Through its 3 O, B shares corners with 3 B (B–O–B 132 to 134°).", "Another structure of this formula, a measured one (COD 2105403) in space group Cmc2_1, lies 11 meV per atom above the crystal.", "The relaxed crystal is itself among the listed phases, one from the Materials Project, and the Materials Project or the COD lists a sample in its space group.", "No moments survive from a start with parallel spins.", "The band gap is indirect, from a point near k = (0.02, 0.38, 0.44) to A. The least direct gap lies at A. Here k is in the reciprocal axes of the conventional cell."]}, "run_times": {"relaxation_and_ground_state": ["r²SCAN single point, 2 runs (15 atoms): 10 s (81 k-points, spin-polarised) and 34 s (375 k-points) on 4 vCPUs.", "r²SCAN relaxation (15 atoms, 81 k-points, 4 steps): 5 s on 4 vCPUs (AMD EPYC 9R45).", "r²SCAN single point with band energies, 2 runs (15 atoms, 81 k-points): 5 s (bands at 15 k-points) and 24 s (bands at 70 k-points) on 4 vCPUs.", "Together these used 5.2 vCPU-minutes."]}}